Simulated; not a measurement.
{"property": "XPS core-level shifts at a defect", "host": "β-Ga₂O₃", "formula": "Ga2O3", "space_group": "C2/m", "defect": "an interstitial C", "symbol": "C_i(+2)", "charge": 2, "series": ["Core-level shifts of C in β-Ga₂O₃", "Core-level shifts of the host's atoms around an interstitial guest in β-Ga₂O₃"], "method": "Every value is calculated by DFT, and not measured, in the plane-wave PAW program VASP 6.6.1. The cell has 170 sites, on a lattice from r²SCAN in our DFT code, with one mean-value k-point, a cutoff of 410 eV, a finer grid for the density than usual and the PAW files C, Ga_d_GW and O. The start is the lowest state of this charge in an earlier search of many sites, shapes and spins, in r²SCAN and HSE06. Its relaxation is in the meta-GGA r²SCAN, as a closed shell. That state's bonds, charges and core levels are used to choose at most three atoms, within 5.5 Å of the defect. On that structure, r²SCAN, the screened hybrid HSE06 and the GGA PBEsol give each one's binding energy as the difference of two total energies (ΔSCF), without and with a whole core hole. Its electron leaves the cell, the valence electrons relax, and the atoms and the other core electrons are held. The hole has no spin, and there is no spin–orbit coupling. Such an energy holds a constant of the PAW file, so only its shift is given, from a reference in the same supercell. Our own code aligns each cell with the perfect one by its far atoms' core levels, and takes out the potential of a charged defect's images, as Kumagai and Oba's point charges (Phys. Rev. B 89, 195205) in the crystal's calculated static permittivity. Bader charges are from critic2, with the smooth valence density summed in the whole density's basins, so they can differ from all-electron ones. The warm-ups start from neutral atoms' density, which in a charged cell draws a harmless warning from VASP's mixer (BRMIX).", "definitions": "A positive shift is to a higher binding energy. It's that between two peaks of one sample, with one Fermi level, in the limit of few defects. A defect that moves the Fermi level also moves all the peaks together, which isn't counted. A charged defect's own potential is counted, with no screening by free carriers or by a nearby defect of the other sign. The initial-state part is from the Kohn–Sham core level in the ground state, and the screening part is the rest, which is negative where the electrons screen the hole better than at the reference. The final state is the one that an SCF with a closed shell reached, and there are no satellites, widths or intensities. Few atoms lie beside a dilute defect, so a shift doesn't show that its peak could be seen. A small v is a vacancy.", "lab_check": "This method missed its lab check, whose mark was a mean miss of 25%. On 36 shifts of a host's atom with one or two known bonds changed, r²SCAN's mean miss was 0.63 eV, or 56% of the measured shifts' mean size (59% in HSE06 and 52% in PBEsol). Of the 34 that were measured at 0.3 eV or more, it gave 33 the right sign and 1 almost no shift, but it gave the smaller shift of Si–H in silicon the wrong sign. All are lines of O, C, Si, Ge or As, so no metal's line was checked, and none was measured at a lone defect in a bulk crystal. They are of the same bond at a surface, at an interface or in a film, where its strain, screening and charge differ. Our shift was too large in 13 of the 14 where our defect was charged (mostly O–H), and too small in 15 of the 22 where it was neutral. On 6 shifts between two forms of a guest, mostly in heavily doped or implanted samples, r²SCAN's mean miss was 2.55 eV (89%), with every sign right. Most of that miss is from two shifts in SiO₂ between forms of opposite charge, which it made about 2.5 times too large.", "known_error": "In our tests in r²SCAN, a cell about twice as large moved 35 shifts at 16 charged defects by a mean 0.02 eV (1.5% of their mean size) and at most 0.08, and 12 shifts at 6 neutral ones by a mean 0.04 eV (6%) and at most 0.15, at a deep defect in silicon. A cutoff of 600 eV with harder PAW files for the light elements moved 20 shifts by a mean 0.01 eV (0.7%). Like atoms' core levels in the perfect cells differ by up to 0.04 eV, and mostly by under 0.01, so a shift of under 0.1 eV means little. Searching 47 defects again, with three times the random moves, found a state that was over 0.1 eV lower at 5 of their 154 stable charges (3%), all in oxides.", "lines": [{"line": "C 1s", "atom": "C1", "which": "the defect's own C", "neighbours_in_r²SCAN": "2 O at 1.27 to 1.31 Å and 1 Ga at 1.96 Å", "Bader_charge_in_r²SCAN_e": 1.26, "against": "the line of C_i(+4) in the same crystal", "note": "With the hole the lowest empty level lies only 0.07 eV in r²SCAN above the highest filled one, at this k-point. So some charge may have fallen towards that hole, or another final state may lie close by, and this shift is less sure. With the hole in the reference the lowest empty level lies only 0.03 eV in r²SCAN above the highest filled one, at this k-point, and the far atoms feel only part of the charge that they do of a hole in the perfect crystal (50% in r²SCAN). So some charge may have fallen towards that hole, or another final state may lie close by, and this shift is less sure.", "shift_eV": {"r²SCAN": -3.33, "HSE06": -3.44}, "no_value": {"PBEsol": "Its reference gave no value. With the core hole, the far atoms feel about half of the usual charge or less, by a rough test of ours. So unless a filled defect level is only polarised, the valence band may have given the defect much of an electron, leaving a hole spread over the cell, whose energy this cell can't give."}, "agreement_between_methods": "The two methods agree on the sign. They span 0.11 eV, or 3% of their mean size.", "parts_in_r²SCAN_eV": {"initial_state": -3.09, "screening": -0.24}, "alignment_and_images_included_in_r²SCAN_eV": -0.57, "reference_sites_in_r²SCAN": [{"neighbours": "3 O at 1.29 to 1.30 Å", "Bader_charge_e": 2.3}]}, {"line": "O 1s", "atom": "O3", "which": "the O whose bonds the defect changes most, or one of several such, which is on or near a site of its own, 1.3 Å from the nearest part of the defect", "neighbours_in_r²SCAN": "1 C at 1.31 Å and 1 Ga at 1.99 Å", "Bader_charge_in_r²SCAN_e": -1.26, "against": "the line of O on the same kind of site in the perfect crystal", "shift_eV": {"r²SCAN": 3.17, "HSE06": 3.25, "PBEsol": 3.01}, "shift_from_the_mean_line_of_all_its_sites_eV": {"r²SCAN": 2.95, "HSE06": 3.01, "PBEsol": 2.79}, "agreement_between_methods": "The three methods agree on the sign. They span 0.24 eV, or 8% of their mean size.", "parts_in_r²SCAN_eV": {"initial_state": 3.04, "screening": 0.13}, "alignment_and_images_included_in_r²SCAN_eV": 0.63, "reference_sites_in_r²SCAN": [{"share": 0.33, "neighbours": "4 Ga at 1.87 to 2.08 Å", "Bader_charge_e": -1.31, "shift_from_the_mean_eV": 0.1}, {"share": 0.33, "neighbours": "3 Ga at 1.84 to 1.94 Å", "Bader_charge_e": -1.3, "shift_from_the_mean_eV": 0.12}, {"is_this_atom's": true, "share": 0.33, "neighbours": "3 Ga at 1.84 to 1.94 Å", "Bader_charge_e": -1.3, "shift_from_the_mean_eV": -0.22}]}, {"line": "Ga 2p", "atom": "Ga4", "which": "the Ga whose bonds the defect changes most, or one of several such, which is on or near a site of its own, 2.0 Å from the nearest part of the defect", "neighbours_in_r²SCAN": "3 O at 1.81 to 1.85 Å and 1 C at 1.96 Å", "Bader_charge_in_r²SCAN_e": 1.8, "against": "the line of Ga on the same kind of site in the perfect crystal", "shift_eV": {"r²SCAN": 0.68, "HSE06": 0.7, "PBEsol": 0.62}, "shift_from_the_mean_line_of_all_its_sites_eV": {"r²SCAN": 0.73, "HSE06": 0.74, "PBEsol": 0.69}, "agreement_between_methods": "The three methods agree on the sign. They span 0.08 eV, or 12% of their mean size.", "parts_in_r²SCAN_eV": {"initial_state": 0.87, "screening": -0.19}, "alignment_and_images_included_in_r²SCAN_eV": 0.63, "reference_sites_in_r²SCAN": [{"is_this_atom's": true, "share": 0.5, "neighbours": "4 O at 1.84 to 1.87 Å", "Bader_charge_e": 1.91, "shift_from_the_mean_eV": 0.04}, {"share": 0.5, "neighbours": "6 O at 1.94 to 2.08 Å", "Bader_charge_e": 2.0, "shift_from_the_mean_eV": -0.04}]}], "structure_in_r²SCAN": {"shape": "One C lies between the sites, with 2 O at 1.27 to 1.31 Å and 1 Ga at 1.96 Å. Of the host's other atoms, these have drawn apart: Ga–O from 1.83 to 2.71 Å and Ga–O from 1.94 to 2.82 Å.", "largest_force_eV_per_Å": 0.03, "triplet_above_the_closed_shell_at_this_structure_and_k_point_eV": 2.89, "nearest_and_most_shifted_atoms": {"columns": "atom, x, y and z (Å from the defect's middle), Bader charge (e), and initial-state shift (eV; C 1s, Ga 2p and O 1s) from its own site in the perfect crystal, or for one of the defect's own atoms from its reference", "rows": ["C1 0.000 0.000 0.000 +1.26 -3.09", "O2 0.423 0.358 -1.141 -1.31 +2.50", "O3 -1.133 -0.655 0.085 -1.26 +3.04", "Ga4 1.281 0.411 1.431 +1.80 +0.87", "O5 -1.606 1.988 0.487 -1.28 +0.78", "O6 -0.181 0.506 2.560 -1.30 +0.65", "Ga7 1.207 -1.190 -2.219 +2.00 +0.99", "Ga8 -2.042 0.614 1.814 +1.98 +1.20", "O9 0.790 -2.550 -0.856 -1.30 +0.64", "Ga10 -2.106 -1.022 -1.611 +1.90 +1.19", "O11 2.285 -1.106 1.333 -1.28 +0.65", "Ga12 1.241 -2.584 0.941 +1.91 +0.66", "O13 -0.735 -1.128 -2.817 -1.30 +0.68", "Ga14 1.147 2.067 -2.126 +2.00 +0.94", "Ga15 -2.075 2.017 -1.318 +1.91 +0.73", "O16 2.226 1.945 1.263 -1.28 +0.77", "O17 -2.180 -1.059 2.938 -1.30 +1.06", "Ga18 -2.006 -2.715 1.795 +1.96 +1.10"]}, "references": {"C_i(+4)": "One C lies between the sites, with 3 O at 1.29 to 1.30 Å. Of the host's other atoms, these have drawn apart: Ga–O from 1.94 to 2.81 Å and Ga–O from 1.94 to 2.80 Å."}, "primitive_cell_Å": ["0.0000 3.0398 0.0000", "-1.3888 0.0000 5.6410", "6.1283 -1.5199 0.0022"], "supercell_matrix": [[-2, -2, -1], [-4, 1, 0], [1, -1, -2]], "nearest_image_Å": 12.6}, "run_times": ["r²SCAN relaxation in VASP, with core levels and a triplet's single point, 2 runs (171 atoms): 2,735 to 2,804 s each on 16 vCPUs (AMD EPYC).", "r²SCAN relaxation of the perfect cell in VASP, with core levels (170 atoms): 1,010 s on 16 vCPUs (AMD EPYC).", "r²SCAN single point in VASP, and its Bader charges in critic2, 3 runs (170 to 171 atoms): 614 to 787 s each on 16 vCPUs (AMD EPYC, Intel Xeon).", "r²SCAN single points without a core hole and with each, in VASP, from a semilocal warm-up, 4 runs (170 to 171 atoms): 1,488 to 2,211 s each on 16 vCPUs (AMD EPYC, Intel Xeon).", "HSE06 single point without a core hole, in VASP, from a semilocal warm-up, 3 runs (170 to 171 atoms): 1,818 to 2,408 s each on 16 vCPUs (AMD EPYC, Intel Xeon).", "HSE06 single point with a core hole, in VASP, from a semilocal warm-up, 9 runs (170 to 171 atoms): 1,810 to 4,410 s each on 16 vCPUs (AMD EPYC, Intel Xeon).", "PBEsol single points without a core hole and with each, in VASP, from a semilocal warm-up, 4 runs (170 to 171 atoms): 679 to 1,650 s each on 16 vCPUs (AMD EPYC, Intel Xeon).", "PBEsol single point without a core hole, in VASP, from a semilocal warm-up (170 atoms): 371 s on 16 vCPUs (AMD EPYC)."]}